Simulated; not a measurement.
{"formula": "Sb3O7F", "space_group": "Cmmm", "property": "electric field gradients and quadrupole couplings", "method": {"name": "r²SCAN", "program": "dft", "known_error": "In our tests on 74 crystals, 83 quadrupole couplings of various elements lay typically 10% from the measured ones, and within 25% four times in five, though small ones can be far off."}, "notes": ["The gradients are for atoms at rest. Vzz is the tensor's principal value of largest size. A coupling is the size of eQVzz/h, for the isotope's tabulated quadrupole moment Q (Stone, IAEA, INDC(NDS)-0833, 2021). A site's number counts its element's sites in the structure's order.", "Spin–orbit coupling is left out, which can move the gradients at and beside Sb. In our tests it moved some heavy elements' by next to nothing, and Bi's in Bi₂Se₃ by over half."], "caution": "Some of these results are doubtful; see the notes after them.", "values": {"sites": {"Sb1": {"Vzz_1e21_V_per_m2": -11.8, "asymmetry": 0.94, "Vzz_axis": "along c (towards a neighbouring O)", "isotope": "121Sb", "quadrupole_coupling_size_MHz": 155, "highest_NQR_line_MHz": 41.4}, "Sb2": {"Vzz_1e21_V_per_m2": -15.4, "asymmetry": 0.9, "Vzz_axis": "along c (towards a neighbouring O)", "isotope": "121Sb", "quadrupole_coupling_size_MHz": 202, "highest_NQR_line_MHz": 54.4}, "O1": {"Vzz_1e21_V_per_m2": 16.9, "asymmetry": 0.13, "isotope": "17O", "quadrupole_coupling_size_MHz": 10.5, "highest_NQR_line_MHz": 3.13}, "O2": {"Vzz_1e21_V_per_m2": 18.4, "asymmetry": 0.11, "isotope": "17O", "quadrupole_coupling_size_MHz": 11.4, "highest_NQR_line_MHz": 3.41}, "O3": {"Vzz_1e21_V_per_m2": -12.9, "asymmetry": 0.29, "isotope": "17O", "quadrupole_coupling_size_MHz": 7.96, "highest_NQR_line_MHz": 2.35}, "F": {"Vzz_1e21_V_per_m2": 17.4, "asymmetry": 0.01}}}, "structure": {"cell": {"a": 6.398, "b": 10.831, "c": 3.777}, "sites": [["Sb", "2a", 0, 0, 0], ["Sb", "4i", 0, 0.3041, 0], ["O", "2d", 0, 0, 0.5], ["O", "4j", 0, 0.3184, 0.5], ["O", "8p", 0.1907, 0.1465, 0], ["F", "2b", 0.5, 0, 0]], "relaxed_in": "r²SCAN", "starting_structure": "a calculated one from the Materials Project"}, "ground_state": {"method": "r²SCAN", "program": "dft", "energy_above_hull_meV_per_atom": 39, "magnetic_order": "none"}, "notes_on_the_results": {"notes": ["By Löwdin's projections, Sb1's p orbital along the axis of Vzz holds 0.57 electrons, and the two across it 0.57 each on average; Sb2's p orbital along the axis of Vzz holds 0.56 electrons, and the two across it 0.56 each on average. These counts move charge from anions to cations, so they compare only between sites with like neighbours, and to about 0.03 electron. In our tests an imbalance of under 0.2 electron followed the gradient poorly.", "Where the asymmetry is near 1, Vzz's sign and axis say little.", "The remaining notes are on the crystal's structure and ground state.", "In r²SCAN, a gap as narrow as this crystal's is often half the real one, or less."]}, "run_times": {"this_property": ["r²SCAN single point with electric field gradients (11 atoms, 1,440 k-points): 11 s on 16 vCPUs (AMD EPYC).", "r²SCAN single point with electric field gradients (11 atoms, 704 k-points): 15 s on 4 vCPUs (AMD EPYC).", "r²SCAN single point (11 atoms, 704 k-points): 26 s on 4 vCPUs (AMD EPYC).", "Together these used 5.7 vCPU-minutes."]}}